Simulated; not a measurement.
{"layers_of": "OH", "formula": "HO", "series": "Only the coverage changes.", "face": "TiSi(210)", "about": "Part of a network of reactions for the thermal atomic layer deposition of TiSi on itself. The slab was cut from the crystal at rev-vdW-DF2's lattice (a = 6.520, b = 3.632, c = 4.994 Å), and is 8.2 Å thick, with its lowest 56% of atoms held and Si outermost. In rev-vdW-DF2 it had the lowest surface energy of 38 endings of 9 low-index faces that aren't polar, each in its smallest cell, at chemical potentials midway between those of the film's equilibria with its two neighbouring solids. In rev-vdW-DF2's tests of this slab with Cl, CO and an adatom, a finer k-mesh than the energies' moved an energy of adsorption by up to 0.005 eV (0.3%), a wider cell (where the site was the same) by 0.006 eV (0.4%), and more held layers by 0.03 eV (1.6%), where the percentages are of those energies' mean size.", "method": "Plane-wave PAW DFT in our DFT code. rev-vdW-DF2 made the structures and vibrations, from starts that learned potentials proposed, and r²SCAN+rVV10, optB88-vdW and RPBE are single points on those structures. optB88-vdW is close kin to rev-vdW-DF2, so their agreement shows little. RPBE has no dispersion, so it binds large fragments too weakly, to the slab and to each other. A star marks what is adsorbed. Energies are electronic, with no zero-point energy unless they say so. PET-MAD ran with D3 dispersion. The slab is Ti32Si32, with its lowest 36 atoms held, in a cell of 0.97 nm² by 25 Å, with a dipole correction. Its k-mesh is 2×2 shifted for structures and 3×3 shifted for energies, which are extrapolated from a Gaussian smearing of 0.2 eV. Each energy had a search for lower electronic states. rev-vdW-DF2's also tested for a magnet, and the other methods have spin only where it found one. Each layer is the lowest that was found with every copy whole and touching the slab, and with no atom of the slab over about 1.8 Å from its site. It has to repeat with the cell, so an order that doesn't fit is missed. Copies may not come within bonding distance, of about 1.25 single bonds, except by metal, Si or B atoms, or as bare P. Nothing here tests a layer against breaking up, or against a compound of the film.", "known_errors": ["Against 9 binding energies of H, O and small molecules on Ru, Rh and Ir, derived from measurements, the mean absolute error was 0.33 eV (29% of the mean size) in rev-vdW-DF2, 0.49 (43%) in r²SCAN+rVV10, 0.33 (29%) in optB88-vdW and 0.29 (25%) in RPBE. In rev-vdW-DF2, all of them were too strong. RPBE's error is mostly that of NH₃ and two alkanes, which it binds too weakly or not at all. In rev-vdW-DF2, 7 differences between them of over 0.2 eV (0.61 on average) were 25% off, and 100% had the right sign. So rev-vdW-DF2 missed our pass mark (0.2 eV and 25%, with differences under 50% off and 85% right in sign). Trends between faces are barely tested. No measured case had a halogen, a precursor or a large ligand, or was on Mo or a compound.", "Against the 7 densest layers seen in vacuum on Ru and Rh, the mean absolute error was 0.10 of a layer (17% of the mean size) in rev-vdW-DF2, 0.14 (23%) in r²SCAN+rVV10, 0.10 (17%) in optB88-vdW and 0.08 (14%) in RPBE. Ours end where one more molecule binds by under 30 kT, partly at assumed temperatures, and Cl's and Br's were 56% and 31% too dense in rev-vdW-DF2, though slow sticking may limit the measured ones. Against 2 measured falls of binding with coverage on Ru, the mean absolute error was 0.18 eV (41% of the mean size) in rev-vdW-DF2, 0.15 (34%) in r²SCAN+rVV10, 0.18 (40%) in optB88-vdW and 0.07 (16%) in RPBE. So rev-vdW-DF2 met our pass mark (20% in the layers, and 0.2 eV and 50% in the falls). No measured case was of a large ligand, or on Mo or a compound.", "For 42 random fragments and faces, a search twice as long from another seed differed by 0.010 eV a copy on average over 216 counts (4% of their mean change with coverage), and 0.24 at worst, where no atom of the slab had moved by over 0.8 Å. Where one had, it was 0.037 eV a copy on average over 69 counts (11% of their mean change with coverage), and 0.23 at worst.", "In 54 random cases with no spin in the narrower cells, VASP's r²SCAN+rVV10 gave the changes in a copy's mean energy with coverage within 0.011 eV of this program's on average (2.4% of their mean size), and 0.05 eV at worst."], "search": "At each count the learned potential PET-MAD began 64 to 96 relaxations, of ordered and random arrangements and of changes to the lowest. Another learned potential also ranked the lowest, with short anneals. DFT relaxed up to 4 of each count, and a lower one may exist.", "reaction": "H2O(g) → OH* + 0.5 H2(g)", "how_to_read": "A further copy's energy is the mean for those added since the row before. Structures have z from the clean slab's highest atom. Distances between copies leave out H. Only the last listed copy vibrates, with everything else still, and it needn't be a typical one.", "clean_face_in_rev-vdW-DF2": {"sides_Å": [[10.96, 0.0], [-4.55, 8.89]], "repeats_of_its_smallest_cell": 2, "work_function_eV": 4.59, "highest_atoms_Å": "Si 6.18 3.92 -0.66; Si 3.90 8.36 -0.66; Si 1.31 2.72 -0.66; Si -0.97 7.17 -0.66; Ti 3.59 3.91 -0.83; Ti 1.31 8.36 -0.83; Ti -0.22 0.63 -0.83; Ti -2.49 5.07 -0.83; Ti 5.59 6.35 -0.42; Ti 7.86 1.90 -0.42; Ti 0.66 5.27 -0.41; Ti 2.94 0.82 -0.42; Si 2.96 6.28 0.00; Si 5.24 1.83 0.00; Si -0.94 3.18 0.00; Si -3.21 7.63 0.00"}, "layers": [{"copies": 1, "per_nm²": 1.0, "each_further_copy_eV": {"rev-vdW-DF2": -0.97, "r²SCAN+rVV10": -0.98, "optB88-vdW": -1.07, "RPBE": -0.65, "range": "0.42 eV, 46% of their mean size (0.10 eV without RPBE)", "signs": "agree"}, "in_rev-vdW-DF2": {"copies_by_their_bonds": {"O to 1 Ti": 1}, "bonds_to_the_slab_Å": {"O–Ti": "1.81"}, "mean_bader_charge_e": -0.55, "work_function_eV": 4.48, "largest_move_of_a_slab_atom_Å": 0.4, "the_last_copy's_wavenumbers_cm-1": "103 137 255 269 602 3767", "structure_Å": "O 7.82 1.66 1.78; H 7.34 1.26 2.51"}}, {"copies": 4, "per_nm²": 4.1, "each_further_copy_eV": {"rev-vdW-DF2": -0.98, "r²SCAN+rVV10": -1.07, "optB88-vdW": -1.04, "RPBE": -0.47, "range": "0.60 eV, 67% of their mean size (0.09 eV without RPBE)", "signs": "agree"}, "mean_of_all_copies_eV": {"rev-vdW-DF2": -0.98, "r²SCAN+rVV10": -1.05, "optB88-vdW": -1.04, "RPBE": -0.51}, "in_rev-vdW-DF2": {"copies_by_their_bonds": {"O to 1 Si and 1 Ti": 2, "O to 1 Si and 2 Ti": 1, "O to 1 Ti": 1}, "bonds_to_the_slab_Å": {"O–Si": "1.75 to 1.81", "O–Ti": "1.93 to 2.35"}, "to_the_nearest_other_copy_Å": "2.58 to 2.69", "mean_bader_charge_e": -0.76, "work_function_eV": 3.85, "largest_move_of_a_slab_atom_Å": 0.37, "the_last_copy_is_bonded": "O to 1 Ti", "the_last_copy's_wavenumbers_cm-1": "151 188 251 468 595 3698", "structure_Å": "O -2.23 8.71 1.38; H -1.47 8.37 1.89; O 8.35 6.07 1.17; H 9.27 5.96 1.55; O 6.36 7.83 0.88; H 6.19 8.01 1.83; O -0.02 5.61 1.69; H 0.59 6.04 2.31"}}, {"copies": 6, "per_nm²": 6.2, "each_further_copy_eV": {"rev-vdW-DF2": -0.92, "r²SCAN+rVV10": -0.94, "optB88-vdW": -1.01, "RPBE": -0.54, "range": "0.47 eV, 55% of their mean size (0.09 eV without RPBE)", "signs": "agree"}, "mean_of_all_copies_eV": {"rev-vdW-DF2": -0.96, "r²SCAN+rVV10": -1.01, "optB88-vdW": -1.03, "RPBE": -0.52}, "in_rev-vdW-DF2": {"copies_by_their_bonds": {"O to 1 Ti": 3, "O to 1 Si and 1 Ti": 2, "O to 1 Si and 2 Ti": 1}, "bonds_to_the_slab_Å": {"O–Si": "1.73 to 1.80", "O–Ti": "1.82 to 2.21"}, "to_the_nearest_other_copy_Å": "2.49 to 4.14", "mean_bader_charge_e": -0.69, "work_function_eV": 4.02, "largest_move_of_a_slab_atom_Å": 0.41, "the_last_copy_is_bonded": "O to 1 Ti", "the_last_copy's_wavenumbers_cm-1": "121 208 371 519 560 3725", "structure_Å": "O -2.13 8.74 1.37; H -1.33 8.39 1.80; O 8.34 6.12 1.15; H 9.26 5.99 1.56; O 7.80 1.63 1.79; H 7.17 1.32 2.46; O 6.45 8.07 0.87; H 6.18 7.99 1.81; O -0.07 5.63 1.67; H 0.55 6.03 2.30; O 5.35 6.02 1.74; H 4.86 5.28 2.13"}}, {"copies": 8, "per_nm²": 8.2, "each_further_copy_eV": {"rev-vdW-DF2": -0.85, "r²SCAN+rVV10": -0.9, "optB88-vdW": -0.9, "RPBE": -0.25, "range": "0.65 eV, 90% of their mean size (0.05 eV without RPBE)", "signs": "agree"}, "mean_of_all_copies_eV": {"rev-vdW-DF2": -0.93, "r²SCAN+rVV10": -0.98, "optB88-vdW": -1.0, "RPBE": -0.45}, "in_rev-vdW-DF2": {"copies_by_their_bonds": {"O to 1 Si and 1 Ti": 4, "O to 1 Ti": 3, "O to 1 Si and 2 Ti": 1}, "bonds_to_the_slab_Å": {"O–Si": "1.75 to 1.80", "O–Ti": "1.91 to 2.24"}, "to_the_nearest_other_copy_Å": "2.50 to 2.59", "mean_bader_charge_e": -0.73, "work_function_eV": 4.06, "largest_move_of_a_slab_atom_Å": 0.37, "the_last_copy_is_bonded": "O to 1 Si and 2 Ti", "the_last_copy's_wavenumbers_cm-1": "331 395 498 590 827 3536", "structure_Å": "O 5.73 5.82 1.72; H 5.32 4.98 2.00; O 2.39 -0.15 1.37; H 3.17 -0.51 1.84; O 7.85 1.47 1.67; H 7.34 0.75 2.09; O 8.24 6.12 1.17; H 7.36 5.86 1.61; O 1.96 7.37 0.99; H 1.28 6.84 1.52; O 0.28 5.55 1.67; H -0.64 5.55 2.00; O 10.29 1.80 1.03; H 9.46 1.58 1.55; O -4.52 8.05 0.84; H -4.70 8.17 1.79"}}, {"copies": 10, "per_nm²": 10.3, "each_further_copy_eV": {"rev-vdW-DF2": -0.74, "r²SCAN+rVV10": -0.84, "optB88-vdW": -0.79, "RPBE": -0.09, "range": "0.75 eV, 122% of their mean size (0.10 eV without RPBE)", "signs": "agree"}, "mean_of_all_copies_eV": {"rev-vdW-DF2": -0.89, "r²SCAN+rVV10": -0.96, "optB88-vdW": -0.96, "RPBE": -0.38}, "in_rev-vdW-DF2": {"copies_by_their_bonds": {"O to 1 Si and 1 Ti": 4, "O to 1 Si and 2 Ti": 3, "O to 1 Ti": 3}, "bonds_to_the_slab_Å": {"O–Si": "1.74 to 1.83", "O–Ti": "1.97 to 2.25"}, "to_the_nearest_other_copy_Å": "2.48 to 2.61", "mean_bader_charge_e": -0.75, "work_function_eV": 3.77, "largest_move_of_a_slab_atom_Å": 0.37, "the_last_copy_is_bonded": "O to 1 Si and 2 Ti", "the_last_copy's_wavenumbers_cm-1": "359 413 465 617 807 3495", "structure_Å": "O 0.07 4.40 1.39; H -0.60 5.01 1.78; O 4.85 0.48 0.87; H 4.64 0.38 1.82; O 7.96 1.37 1.67; H 7.62 0.48 1.89; O 5.74 5.73 1.63; H 5.33 4.87 1.82; O 6.44 8.02 0.83; H 6.34 8.07 1.80; O 4.30 3.02 1.06; H 3.58 2.49 1.52; O -0.49 1.75 1.17; H -1.39 1.49 1.59; O 2.52 1.12 1.65; H 1.60 1.38 1.84; O 8.26 6.22 1.13; H 7.37 5.93 1.54; O 8.66 3.59 0.82; H 8.38 3.59 1.76"}}, {"copies": 12, "per_nm²": 12.3, "each_further_copy_eV": {"rev-vdW-DF2": -0.61, "r²SCAN+rVV10": -0.62, "optB88-vdW": -0.68, "RPBE": -0.01, "range": "0.67 eV, 140% of their mean size (0.07 eV without RPBE)", "signs": "too near zero to tell"}, "mean_of_all_copies_eV": {"rev-vdW-DF2": -0.84, "r²SCAN+rVV10": -0.9, "optB88-vdW": -0.91, "RPBE": -0.32}, "in_rev-vdW-DF2": {"copies_by_their_bonds": {"O to 1 Si and 2 Ti": 4, "O to 1 Ti": 4, "O to 1 Si and 1 Ti": 4}, "bonds_to_the_slab_Å": {"O–Si": "1.77 to 1.82", "O–Ti": "1.97 to 2.26"}, "to_the_nearest_other_copy_Å": "2.53 to 2.57", "mean_bader_charge_e": -0.74, "work_function_eV": 3.71, "largest_move_of_a_slab_atom_Å": 0.34, "the_last_copy_is_bonded": "O to 1 Si and 2 Ti", "the_last_copy's_wavenumbers_cm-1": "320 365 455 556 737 3546", "structure_Å": "O 4.83 0.52 0.83; H 4.84 0.40 1.80; O 7.95 1.34 1.62; H 7.62 0.43 1.78; O 5.67 5.78 1.62; H 5.34 4.88 1.78; O 6.46 8.05 0.83; H 6.36 8.13 1.80; O 4.42 3.04 1.15; H 3.68 2.48 1.56; O 8.26 6.25 1.14; H 7.38 5.97 1.56; O 2.53 1.21 1.63; H 1.60 1.48 1.79; O 10.53 1.80 1.14; H 9.65 1.52 1.56; O 8.74 3.60 0.83; H 8.64 3.68 1.80; O 0.26 5.66 1.63; H -0.67 5.92 1.79; O 2.14 7.48 1.15; H 1.41 6.93 1.56; O 2.56 4.97 0.83; H 2.56 4.84 1.80"}}, {"copies": 14, "per_nm²": 14.4, "mean_of_all_copies_eV": {"rev-vdW-DF2": -0.86, "r²SCAN+rVV10": -0.93, "optB88-vdW": -0.94, "RPBE": -0.37}, "in_rev-vdW-DF2": {"copies_by_their_bonds": {"O to 1 Si and 1 Ti": 5, "O to 1 Si and 2 Ti": 5, "O to 1 Si": 3, "O to 1 Ti": 1}, "bonds_to_the_slab_Å": {"O–Si": "1.70 to 1.94", "O–Ti": "2.07 to 2.29"}, "to_the_nearest_other_copy_Å": "2.37 to 2.66", "mean_bader_charge_e": -0.79, "work_function_eV": 3.33, "largest_move_of_a_slab_atom_Å": 1.24, "the_last_copy_is_bonded": "O to 1 Si and 2 Ti", "the_last_copy's_wavenumbers_cm-1": "374 397 499 655 974 3462", "structure_Å": "O 2.22 0.82 1.82; H 1.45 1.41 1.90; O 2.51 4.94 0.88; H 2.29 4.82 1.83; O 5.44 2.80 2.52; H 6.19 2.67 3.12; O 4.66 6.42 1.42; H 4.76 5.58 1.93; O -0.87 3.60 2.31; H -0.42 4.43 2.57; O 7.25 1.28 1.63; H 7.24 0.28 1.63; O -2.23 7.28 2.51; H -2.03 7.94 3.19; O 2.23 7.50 1.17; H 1.44 6.94 1.61; O 0.38 5.98 1.76; H -0.49 6.39 1.95; O 9.76 1.83 0.66; H 9.70 1.46 1.57; O 6.42 8.50 1.32; H 5.77 7.81 1.60; O 7.47 6.26 0.69; H 7.49 5.74 1.52; O 4.87 0.40 0.96; H 4.83 -0.17 1.76; O 3.94 2.56 0.64; H 3.46 2.62 1.50"}}, {"copies": 16, "per_nm²": 16.4, "mean_of_all_copies_eV": {"rev-vdW-DF2": -0.88, "r²SCAN+rVV10": -0.96, "optB88-vdW": -0.97, "RPBE": -0.39}, "in_rev-vdW-DF2": {"copies_by_their_bonds": {"O to 1 Si and 1 Ti": 8, "O to 1 Si": 4, "O to 1 Si and 2 Ti": 4}, "bonds_to_the_slab_Å": {"O–Si": "1.73 to 1.89", "O–Ti": "2.12 to 2.41"}, "to_the_nearest_other_copy_Å": "2.41 to 2.57", "mean_bader_charge_e": -0.79, "work_function_eV": 2.95, "largest_move_of_a_slab_atom_Å": 1.18, "the_last_copy_is_bonded": "O to 1 Si and 2 Ti", "the_last_copy's_wavenumbers_cm-1": "386 407 466 705 1017 3435", "structure_Å": "O 2.27 0.74 1.74; H 1.57 1.38 2.00; O 2.88 4.65 1.42; H 1.96 4.62 1.76; O 5.47 2.87 2.39; H 6.12 2.71 3.10; O 5.14 5.85 1.74; H 5.24 4.90 2.00; O 0.05 2.75 2.39; H 0.30 3.37 3.10; O 7.41 1.40 1.74; H 7.52 0.46 2.00; O -2.22 7.19 2.39; H -1.98 7.81 3.10; O 8.67 4.06 1.42; H 8.11 3.33 1.75; O 1.73 6.78 0.56; H 1.30 7.08 1.39; O 0.00 5.18 1.74; H -0.71 5.82 2.00; O 9.72 1.88 0.56; H 9.71 1.35 1.39; O 3.20 7.32 2.39; H 3.84 7.16 3.09; O 6.39 8.51 1.42; H 5.83 7.77 1.75; O 7.44 6.32 0.56; H 7.44 5.79 1.39; O 5.15 0.20 1.42; H 4.23 0.18 1.76; O 4.00 2.33 0.56; H 3.57 2.64 1.39"}}], "denser_layers": "With 17 copies PET-MAD's relaxations left no such layer: two copies came within bonding distance (22 starts); one of the slab's atoms left its site (10 starts). DFT didn't try that count. So the last row is where the search ended, and a real layer may saturate before or after it.", "unevenness": "In rev-vdW-DF2 these counts lie above patches of a thinner and a denser layer: 12 (0.65 eV a cell), 14 (0.41 eV a cell). Either the copies gather into islands, or the denser layer rebuilds the face, or the cell or the search missed a lower arrangement.", "lower_structures": ["In rev-vdW-DF2, with 8 in the cell, a start in which two copies came within bonding distance ended 0.35 eV a cell lower, so that layer is at best metastable.", "In rev-vdW-DF2, with 10 in the cell, a start in which two copies came within bonding distance ended 0.90 eV a cell lower, so that layer is at best metastable.", "In rev-vdW-DF2, with 12 in the cell, a start in which two copies came within bonding distance ended 0.25 eV a cell lower, so that layer is at best metastable."], "whether_the_methods_agree_on_further_copies": {"margin_eV": 0.05, "on_each_member's_sign": {"agree": 5, "disagree": 0, "too_close_to_tell": 1}, "on_each_pair's_order": {"agree": 11, "disagree": 2, "too_close_to_tell": 2}}, "doubts": ["Some of these results are doubtful; see the notes after them."], "notes_on_the_results": {"doubts": ["With 14, 16 in the cell, atoms of the slab move by up to 1.2 Å, which the listed structures don't show. So those energies include a lifting of atoms or a rebuilding of the face, which wasn't searched for itself. They can lie several eV a cell above the lowest, so no further copy's energy is listed between such a row and the next."]}, "run_times": ["a search for a fragment's layers with the learned potential PET-MAD (104 atoms): 3,737 s on 16 vCPUs (AMD EPYC).", "anneals by molecular dynamics, and relaxations with a learned potential, and not DFT, 8 runs (66 to 96 atoms): 97 to 129 s each on one shared H100.", "relaxations with a learned potential, and not DFT, 8 runs (66 to 96 atoms): 1 to 2 s each on one shared H100.", "rev-vdW-DF2 relaxation of a slab in our DFT code, 34 runs (64 to 96 atoms): 34 to 1,096 s each on 16 vCPUs (AMD EPYC, Intel Xeon).", "rev-vdW-DF2 single point on a slab in our DFT code, with a search for lower electronic states, 10 runs (64 to 96 atoms): 60 to 1,423 s each on 16 vCPUs (AMD EPYC, Intel Xeon).", "r²SCAN+rVV10 single point on a slab in our DFT code, with a search for lower electronic states, 9 runs (64 to 96 atoms): 98 to 402 s each on 16 vCPUs (AMD EPYC, Intel Xeon).", "optB88-vdW single point on a slab in our DFT code, with a search for lower electronic states, 9 runs (64 to 96 atoms): 28 to 80 s each on 16 vCPUs (AMD EPYC, Intel Xeon).", "RPBE single point on a slab in our DFT code, with a search for lower electronic states, 9 runs (64 to 96 atoms): 24 to 37 s each on 16 vCPUs (AMD EPYC, Intel Xeon).", "rev-vdW-DF2 force constants of an adsorbate by finite differences in our DFT code, 8 runs (66 to 96 atoms): 116 to 244 s each on 16 vCPUs (AMD EPYC, Intel Xeon)."]}